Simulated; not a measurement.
{"formula": "SrGaGeH", "space_group": "P3m1", "property": "Seebeck coefficient against doping and temperature", "of": {"carriers": "electrons"}, "method": {"name": "Boltzmann equation at a constant relaxation time, on r²SCAN's bands with spin–orbit coupling", "program": "The DFT code and BoltzTraP2 26.3.1", "known_error": "In our tests on 18 doped crystals with gaps under 1 eV in r²SCAN, it missed 76 measured coefficients by 24 μV/K in the median, and nine in ten by under 100."}, "notes": ["BoltzTraP2 interpolated the bands from 531 k-points that symmetry leaves distinct, and misses further points near the edges by about 2 meV.", "Each mass is that of one parabolic band with as many electrons and the same conductivity or Seebeck coefficient. Those are of the electrons alone, and count the undoped crystal's own among them.", "The values without an axis are for grains of all orientations side by side.", "While one sign of carrier conducts, the coefficient depends on how the relaxation time changes with energy, and not on its length. The second set of values has scattering in proportion to the density of states, which in doped crystals missed measurements by more, nearly always falling short, and sometimes had the wrong sign.", "The highest power factor is sought among the dopings of 10¹⁷ to 10²¹ per cm³ that give the coefficient the carriers' own sign, and leave the Fermi level within 0.5 eV of the gap.", "Doping only moves the Fermi level in the static crystal's bands, which is crude at 10²¹ per cm³. Phonon drag and polarons are left out, and whether the crystal can be so doped or so heated isn't calculated."], "caution": "Some of these results are doubtful; see the notes after them.", "values": {"net_doping_per_cm3": [1e+18, 1e+19, 1e+20, 1e+21], "seebeck_coefficient_microvolt_per_K": {"300 K": [-508, -312, -131, -33], "600 K": [-592, -395, -204, -67], "900 K": [-467, -445, -254, -99]}, "seebeck_coefficient_with_scattering_by_density_of_states_microvolt_per_K": {"300 K": [-464, -270, -102, -10], "600 K": [-549, -354, -166, -23], "900 K": [-316, -394, -206, -42]}, "seebeck_coefficient_by_axis_microvolt_per_K": {"a": {"300 K": [-509, -312, -131, -32], "600 K": [-592, -395, -203, -64], "900 K": [-470, -443, -252, -94]}, "c": {"300 K": [-502, -307, -131, -38], "600 K": [-594, -398, -209, -88], "900 K": [-438, -458, -270, -132]}}, "conductivity_over_relaxation_time_1e18_per_ohm_m_s": {"300 K": [0.1, 1.0, 10, 92], "600 K": [0.1, 1.0, 10, 90], "900 K": [0.14, 0.99, 9.7, 88]}, "conductivity_over_relaxation_time_by_axis_1e18_per_ohm_m_s": {"a": {"300 K": [0.14, 1.4, 14, 120], "600 K": [0.14, 1.4, 14, 120], "900 K": [0.19, 1.3, 13, 120]}, "c": {"300 K": [0.032, 0.31, 3.0, 30], "600 K": [0.03, 0.3, 3.0, 31], "900 K": [0.045, 0.3, 3.0, 32]}}, "undoped_seebeck_coefficient_microvolt_per_K": {"600 K": -212, "900 K": -176}, "undoped_seebeck_coefficient_with_scattering_by_density_of_states_microvolt_per_K": {"600 K": 165, "900 K": 32}, "undoped_seebeck_coefficient_by_axis_microvolt_per_K": {"a": {"600 K": -229, "900 K": -186}, "c": {"600 K": -78, "900 K": -97}}, "undoped_conductivity_over_relaxation_time_1e18_per_ohm_m_s": {"600 K": 0.0037, "900 K": 0.094}, "undoped_conductivity_over_relaxation_time_by_axis_1e18_per_ohm_m_s": {"a": {"600 K": 0.0049, "900 K": 0.12}, "c": {"600 K": 0.0013, "900 K": 0.032}}, "undoped_carriers_of_each_sign_per_cm3": {"600 K": 2.2e+16, "900 K": 5.9e+17}, "fermi_level_above_the_conduction_band_bottom_eV": {"300 K": [-0.09, -0.03, 0.06, 0.32], "600 K": [-0.23, -0.11, 0.03, 0.31], "900 K": [-0.37, -0.21, -0.02, 0.29]}, "conductivity_mass_in_electron_masses": {"300 K": [0.27, 0.27, 0.27, 0.31], "600 K": [0.28, 0.28, 0.28, 0.31], "900 K": [0.29, 0.29, 0.29, 0.32]}, "seebeck_mass_in_electron_masses": {"300 K": [1.1, 1.1, 1.1, 1.1], "600 K": [1.1, 1.1, 1.1, 1.1], "900 K": [1.1, 1.1, 1.1, 1.2]}, "highest_power_factor_over_relaxation_time_1e10_W_per_m_K2_s": {"300 K": 18, "600 K": 46, "900 K": 86}, "doping_at_that_power_factor_per_cm3": {"300 K": 8e+19, "600 K": 2e+20, "900 K": 6e+20}, "seebeck_coefficient_at_that_power_factor_microvolt_per_K": {"300 K": -144, "600 K": -139, "900 K": -122}, "gap_of_these_bands_eV": 0.8}, "structure": {"cell": {"a": 4.212, "c": 4.993}, "sites": [["Sr", "1a", 0, 0, 0], ["Ga", "1b", "1/3", "2/3", 0.4447], ["Ge", "1c", "2/3", "1/3", 0.562], ["H", "1b", "1/3", "2/3", 0.0981]], "relaxed_in": "r²SCAN", "starting_structure": "a calculated one from the Materials Project"}, "ground_state": {"method": "r²SCAN", "program": "dft", "energy_above_hull_meV_per_atom": 0, "magnetic_order": "none"}, "notes_on_the_results": {"notes": ["The undoped crystal's own electrons and holes change the coefficient by 10 μV/K or more up to 10¹⁸ per cm³ at 900 K, and the second set's often at heavier doping and lower temperature too. Those values hang on the gap, and on giving electrons and holes the same relaxation time. r²SCAN usually makes a gap too narrow. HSE06 gives these bands a gap of 0.97 eV.", "The bands have a gap of 0.80 eV, against a gap of 0.85 eV without spin–orbit coupling.", "Within 0.3 eV of their bottom, the conduction bands have minima at M (3 valleys), at A (one valley, 0.12 eV higher) and at Γ (one valley, 0.23 eV higher). Valleys with a barrier of under 15 meV between them count as one.", "The undoped values hang on the gap, and the coefficient above all on the assumption that electrons and holes have the same relaxation time. At 600 and 900 K the two sets disagree even in its sign, so the bands alone don't settle it. At 600 K they hold only for a perfect crystal, since a real one's defects can outnumber so few carriers. At 300 K the gap is too wide for the sums to give them.", "The remaining notes are on the crystal's structure and ground state.", "At its size, the gap in r²SCAN is typically 20 to 40% too narrow, by our tests, and can be under half the real one."]}, "run_times": {"this_property": ["r²SCAN+SOC single point with band energies (4 atoms, 288 k-points, bands at 62 k-points): 29 s on 4 vCPUs (Intel Xeon).", "r²SCAN+SOC single point with band energies, 3 runs (4 atoms, 288 k-points): from 9 s (bands at 134 k-points) to 18 s (bands at 212 k-points) on 16 vCPUs (Intel Xeon), summing to 40 s.", "BoltzTraP2, band interpolation and Boltzmann transport (4 atoms, 10 bands, 531 irreducible k-points): 36 s on 4 vCPUs (AMD EPYC).", "BoltzTraP2, band interpolation and search for valleys (4 atoms, 10 bands, 531 irreducible k-points): 31 s on 4 vCPUs (AMD EPYC).", "Together these used 17 vCPU-minutes."]}}